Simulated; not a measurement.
{"formula": "SnNbSe2", "space_group": "P6_3/mmc", "property": "orbital make-up of the electronic states", "method": {"name": "r²SCAN, with Löwdin's projections of the states", "program": "our DFT code", "known_error": "In our tests on 61 crystals, our DFT code and VASP agreed within 0.05 eV on a centre and 1 point on a share nine times in ten, but another choice of orbitals often changes a share by 10 to 60% of itself, and typically moves a centre by 0.1 eV, or by 0.3 for an early metal's d and 0.7 for a metal's p."}, "notes": ["Our DFT code projects the states on free atoms' orbitals, made orthogonal by Löwdin's method, and our own script averages over energy, so counts and shares are approximate.", "A shell's centre is the mean energy of the middle 80% of its filled states, over all its element's atoms, and its marks are the means around their 10% and 90% points. Its count includes its share of the bonds, so a formally empty shell has one too.", "Energies are from the Fermi level, and states are counted down to −17 eV. A shell may have gaps between its marks, so its centre is a mean and needn't be a level. Weight in a distant band can pull a mark far out, and the centre too.", "Densities of states are of both spins, and are converged to about 5%, except beside narrow peaks and in dips. Those at the Fermi level are averaged over about 0.1 eV, so beside a steep edge they take in its tail.", "The rest of the states lies in shells that aren't named, such as most elements' outer s, or in no orbital, as between the atoms. Most metals' empty p shells aren't projected on, so their neighbours' counts and shares take in part of that weight.", "These states are calculated without spin–orbit coupling, which would split Se 4p and Sn 5p."], "values": {"filled_shells": {"Sn 5s": {"electrons_per_atom": 1.7, "centre_eV": -6.53, "lower_mark_eV": -8.9, "upper_mark_eV": -1.8}, "Sn 5p": {"electrons_per_atom": 2.1, "centre_eV": -3.1, "lower_mark_eV": null, "upper_mark_eV": -0.6}, "Nb 4d": {"electrons_per_atom": 4.3, "centre_eV": -2.66, "lower_mark_eV": null, "upper_mark_eV": -0.3}, "Se 4p": {"electrons_per_atom": 4.3, "centre_eV": -3.54, "lower_mark_eV": -5.6, "upper_mark_eV": -1.7}}, "states_at_the_fermi_level_per_eV_per_atom": 0.3, "mean_states_per_eV_per_atom_in_ranges_from_the_fermi_level": {"−1.5 to 0 eV": 0.43, "−0.3 to 0 eV": 0.54, "0 to 0.3 eV": 0.25, "0 to 1.5 eV": 0.24}, "shares_at_the_fermi_level_percent": {"Nb 4d": 54, "Sn 5p": 21, "Se 4p": 15, "Sn 5s": 7, "the rest": 4}, "states_at_the_fermi_level_per_eV_per_atom_of_its_element": {"Sn 5s": 0.084, "Sn 5p": 0.24, "Nb 4d": 0.64, "Se 4p": 0.087}}, "structure": {"cell": {"a": 3.455, "c": 18.344}, "sites": [["Sn", "2a", 0, 0, 0], ["Nb", "2c", "1/3", "2/3", 0.25], ["Se", "4e", 0, 0, 0.1597]], "relaxed_in": "r²SCAN", "starting_structure": "a calculated one from the Alexandria database"}, "ground_state": {"method": "r²SCAN", "program": "our DFT code", "energy_above_hull_meV_per_atom": 23, "magnetic_order": "none"}, "notes_on_the_results": {"notes": ["Part of Sn 5p lies far down, among the s bands, which pull its lower mark down to −8.6 eV, so that isn't given as a value.", "Part of Nb 4d lies far down, among the s bands, which pull its lower mark down to −8.1 eV, so that isn't given as a value.", "Within 1.5 eV of the Fermi level the density of states, per eV and atom and averaged over about 0.1 eV, is highest (0.74) at −0.60 eV. It stays above half of that from −0.83 to −0.03 eV. Within 1.5 eV of the Fermi level it is lowest (0.13) at +0.60 eV."]}, "run_times": {"this_property": ["Our DFT code, r²SCAN single point with density of states (8 atoms, 432 k-points, 1,936-point k-mesh for the density of states): 14 s on 16 vCPUs (AMD EPYC)."]}}